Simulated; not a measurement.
{"material": "amorphous SiO₂/largely crystalline HfO₂ with an oxide layer of 75% Ge and 25% Pr", "family": "dipole layers between amorphous silica and largely crystalline hafnia", "design": {"dopant": "Ge", "codopant": "Pr", "share": 25}, "added_cations_1e14_per_cm2": {"Ge": 5.44, "Pr": 1.81}, "method": "Learned potentials made this structure. NEP89 quenched the two films, and PET-MAD relaxed them, and then, with every mass set to 25 u, melted the middle of the stack at 5000 K, held it at 3200 K for 4.5 ps, cooled it to 1400 K in 9 ps and then to 100 K, and relaxed it. r²SCAN in our DFT code at 500 eV (PAW, Γ point, dipole correction) then relaxed it for up to 12 steps, towards 0.12 eV/Å. Atoms tagged 0 stayed where the potentials put them, and those tagged 2 moved as one body. The undoped stacks' and crystalline oxides' values were calculated beforehand in our DFT code, with the same PAW files. A threshold shift is the vacuum step of a blank, which is the same stack with a layer of HfO₂, less this stack's. The learned potential is poor for open 4f shells, so it melted La in place of Pr, and only the DFT relaxation tells the two apart. There Pr is trivalent, with its 4f electrons held in the core, so their levels are left out of the gap.", "check_against_measurements": "This method missed its check: for six elements, differences between mean shifts were 0.32 V off, where 0.25 was allowed and predicting no change gives 0.44. That supports a large change's direction, and not its size. The other quantities are unchecked. No measured shift was compared for Ge. No measured shift was compared for Pr.", "limits": "There is no silicon channel, gate metal or fixed charge, and the layer was put at the interface by hand. The potentials have no explicit long-range electrostatics. PET-MAD's energies favour large dipoles more than r²SCAN's do, so it probably exaggerates differences between layers. The slab's free faces can set its gap. The melt's height is fixed by an assumed volume for each oxide, which the added thickness mostly repeats.", "note": "This is one small glass. Its step scatters from glass to glass by 0.6 to 1.2 V, depending on the layer, so only the mean of many is a prediction. A state's shares are as our DFT code divides it among the atoms, and another division would give other shares.", "caution": "Some of these results are doubtful; see the notes after them.", "zero_of_the_shifts": "The blank only adds HfO₂ to HfO₂, which should shift nothing, yet its vacuum step lies 0.26 ± 0.05 V from that of the stack with no layer, for an unknown cause. So the zero of these shifts is unsure by about that much, and those from the blank were mostly more negative than the measured ones. This layer's mean shift is negative from the blank and positive from the stack with no layer, so the calculation doesn't show which way it moves a threshold.", "threshold_shift_of_all_cells_V": {"mean": -0.194, "standard_error": 0.071, "cells": 126, "mean_from_the_stack_with_no_layer": 0.079}, "r2SCAN": {"vacuum_step_hafnia_less_silica_eV": -0.093, "slab_gap_eV": 3.81, "highest_filled_state_shares": {"O": 0.95, "Si": 0.0, "Hf": 0.05, "Ge": 0.0, "Pr": 0.0}, "lowest_empty_state_shares": {"O": 0.63, "Si": 0.05, "Hf": 0.05, "Ge": 0.24, "Pr": 0.03}, "threshold_shift_V": -1.762, "largest_force_left_eV_per_angstrom": 0.087, "dopants": {"Ge": {"effective_coordination_number": 3.93, "oxygen_bond_angstrom": 1.759, "share_of_its_oxygens_on_Si": 0.11, "share_of_its_oxygens_on_Hf": 0.53}, "Pr": {"effective_coordination_number": 4.73, "oxygen_bond_angstrom": 2.36, "share_of_its_oxygens_on_Si": 0.09, "share_of_its_oxygens_on_Hf": 0.64}}, "Si_O_Si_bridges": 47, "oxygens_on_one_Si": 2, "O_O_bonds": 0}, "structure_from_the_learned_potentials": {"cell_angstrom": [10.5, 10.5, 29.0], "elements": "O O O O O O O O O O Si O O Si O Si O Si Si Si O O Si O Si Si O O O O O O O O O Si Si Si Si O O O O Si Si Si Si O O O O O O Si O Si Si Si O Si Si O O O Si O O O O O O O Hf O O Hf O O O Hf Hf O Hf O Hf Hf Hf Hf O Hf O O Hf O O O Hf Hf Hf O O O O O O O O O O O O Hf Hf O Hf Hf O O O Hf O O Hf O O O O O Hf O O O O O O Hf O O Hf O O O O Hf Ge O O Ge O Ge O O Pr Ge Ge O Pr Ge O O O O O O O O O", "tags": "00000010100110011001011100111000000101111111001101010010101110101011111111121122221111221121212211222221111222121122121111112121212212212211222211111111111111111111111", "positions_angstrom": [[5.554, 1.892, 6.096], [6.562, 4.452, 5.588], [10.26, 9.547, 7.534], [0.335, 1.472, 8.652], [4.855, 10.169, 7.461], [3.696, 0.195, 5.12], [9.574, 4.612, 11.358], [0.95, 10.071, 5.207], [1.503, 8.57, 12.329], [6.982, 8.707, 7.562], [5.445, 3.518, 6.391], [4.174, 7.889, 13.824], [4.621, 1.045, 11.363], [2.313, 3.588, 6.024], [0.058, 5.784, 7.799], [3.638, 7.007, 9.517], [2.308, 5.876, 12.142], [0.138, 5.9, 6.185], [1.889, 1.726, 8.256], [4.677, 7.796, 12.258], [4.656, 7.613, 8.366], [2.11, 7.095, 8.954], [1.392, 7.027, 12.913], [7.937, 3.672, 9.491], [2.177, 0.62, 5.58], [10.296, 10.442, 8.862], [7.087, 4.194, 11.9], [2.021, 0.672, 11.826], [8.951, 2.159, 11.452], [8.821, 9.131, 5.503], [3.919, 3.954, 5.933], [5.776, 3.847, 7.98], [0.394, 7.495, 5.835], [2.238, 0.575, 7.189], [6.264, 9.827, 5.32], [5.748, 10.371, 11.216], [7.304, 8.705, 5.948], [3.116, 1.647, 11.086], [0.812, 6.122, 9.168], [10.457, 0.119, 15.455], [8.873, 0.115, 9.636], [6.365, 5.732, 9.904], [3.799, 7.894, 10.894], [2.613, 4.771, 10.944], [7.601, 5.665, 6.031], [6.919, 4.729, 8.784], [8.75, 0.577, 11.192], [5.504, 9.185, 12.287], [7.612, 5.646, 7.653], [3.795, 5.451, 10.028], [9.173, 5.46, 5.584], [9.93, 10.328, 12.056], [2.057, 3.175, 7.572], [10.387, 9.056, 5.991], [0.818, 9.74, 9.955], [5.102, 0.3, 5.977], [6.697, 5.731, 11.487], [5.566, 8.991, 8.326], [1.331, 4.774, 9.942], [0.968, 9.924, 11.572], [8.376, 3.59, 11.053], [7.103, 7.134, 5.494], [5.471, 6.39, 12.254], [1.957, 2.213, 5.158], [9.524, 6.222, 11.447], [1.336, 4.87, 5.674], [5.798, 9.65, 9.779], [7.996, 6.692, 11.664], [2.972, 3.258, 11.471], [10.209, 6.851, 10.123], [2.89, 1.582, 9.497], [7.221, 0.368, 11.663], [4.704, 3.044, 18.369], [1.298, 4.649, 19.404], [8.318, 6.941, 20.267], [1.356, 7.256, 22.348], [6.285, 4.47, 17.657], [6.546, 2.629, 19.099], [8.356, 5.89, 23.823], [10.106, 4.591, 23.452], [4.859, 2.007, 22.35], [4.859, 5.888, 23.82], [10.128, 5.708, 19.77], [8.45, 1.57, 20.253], [1.477, 3.496, 17.604], [8.242, 8.184, 18.628], [6.604, 9.84, 23.45], [6.609, 4.594, 23.45], [10.196, 2.563, 18.249], [6.639, 0.705, 19.678], [6.605, 8.367, 22.058], [3.33, 4.452, 17.722], [1.356, 2.005, 22.352], [1.391, 7.07, 20.173], [1.355, 8.696, 23.873], [8.354, 0.638, 23.827], [4.948, 8.34, 18.451], [10.294, 0.838, 19.67], [10.104, 9.842, 23.45], [3.107, 3.117, 22.066], [10.107, 3.117, 22.064], [8.353, 8.697, 23.87], [4.86, 3.447, 23.877], [1.505, 8.112, 16.814], [1.234, 9.932, 20.317], [4.782, 4.502, 19.883], [3.536, 6.865, 18.108], [4.853, 0.638, 23.822], [10.106, 8.367, 22.06], [3.106, 8.368, 22.06], [7.021, 8.077, 14.264], [8.356, 7.255, 22.345], [3.143, 5.711, 19.643], [6.598, 6.94, 18.251], [4.855, 7.256, 22.346], [3.108, 4.591, 23.452], [1.368, 1.933, 20.297], [1.357, 5.886, 23.821], [9.789, 7.559, 15.104], [6.558, 5.571, 19.67], [1.006, 5.248, 16.504], [2.946, 2.056, 18.286], [1.127, 8.599, 18.778], [4.905, 7.057, 20.219], [8.357, 3.448, 23.877], [9.671, 9.482, 19.044], [10.104, 5.838, 21.865], [5.159, 10.473, 17.885], [8.356, 2.005, 22.352], [4.737, 1.471, 20.164], [1.356, 3.445, 23.88], [3.099, 0.589, 21.866], [7.954, 8.716, 16.662], [3.106, 5.84, 21.866], [10.102, 0.589, 21.867], [2.854, 0.578, 19.726], [4.856, 8.696, 23.874], [6.604, 0.59, 21.866], [8.209, 2.938, 18.065], [3.211, 9.191, 19.046], [1.353, 0.637, 23.824], [6.608, 5.84, 21.863], [6.609, 3.118, 22.063], [3.105, 9.843, 23.451], [8.108, 7.411, 15.485], [1.46, 2.368, 15.989], [8.472, 4.588, 19.333], [0.639, 6.883, 15.97], [1.752, 6.836, 14.477], [4.593, 0.652, 16.355], [5.056, 2.307, 16.459], [5.688, 10.432, 15.064], [3.653, 6.027, 15.916], [6.758, 4.485, 15.944], [1.402, 0.642, 16.26], [7.957, 0.896, 17.817], [8.308, 0.463, 15.654], [5.452, 8.698, 14.818], [3.036, 0.077, 15.784], [6.683, 9.222, 19.434], [10.013, 7.027, 18.25], [8.019, 5.733, 15.848], [7.865, 3.067, 16.029], [1.214, 0.194, 17.984], [5.432, 4.925, 14.975], [10.347, 6.643, 12.736], [4.958, 8.046, 16.344]]}, "structure_after_r2SCAN": {"cell_angstrom": [10.5, 10.5, 29.0], "elements": "O O O O O O O O O O Si O O Si O Si O Si Si Si O O Si O Si Si O O O O O O O O O Si Si Si Si O O O O Si Si Si Si O O O O O O Si O Si Si Si O Si Si O O O Si O O O O O O O Hf O O Hf O O O Hf Hf O Hf O Hf Hf Hf Hf O Hf O O Hf O O O Hf Hf Hf O O O O O O O O O O O O Hf Hf O Hf Hf O O O Hf O O Hf O O O O O Hf O O O O O O Hf O O Hf O O O O Hf Ge O O Ge O Ge O O Pr Ge Ge O Pr Ge O O O O O O O O O", "tags": "00000010100110011001011100111000000101111111001101010010101110101011111111121122221111221121212211222221111222121122121111112121212212212211222211111111111111111111111", "positions_angstrom": [[5.554, 1.892, 6.096], [6.562, 4.452, 5.588], [10.26, 9.547, 7.534], [0.335, 1.472, 8.652], [4.855, 10.169, 7.461], [3.696, 0.195, 5.12], [9.537, 4.687, 11.361], [0.95, 10.071, 5.207], [1.489, 8.628, 12.342], [6.982, 8.707, 7.562], [5.445, 3.518, 6.391], [3.897, 7.931, 13.725], [4.658, 1.12, 11.308], [2.313, 3.588, 6.024], [0.058, 5.784, 7.799], [3.613, 7.033, 9.512], [2.255, 5.922, 12.231], [0.138, 5.9, 6.185], [1.889, 1.726, 8.256], [4.593, 7.864, 12.246], [4.656, 7.613, 8.366], [2.1, 7.104, 8.904], [1.33, 7.107, 12.966], [7.926, 3.69, 9.507], [2.177, 0.62, 5.58], [10.296, 10.442, 8.862], [7.06, 4.279, 11.912], [2.055, 0.701, 11.801], [8.892, 2.205, 11.456], [8.821, 9.131, 5.503], [3.919, 3.954, 5.933], [5.776, 3.847, 7.98], [0.394, 7.495, 5.835], [2.238, 0.575, 7.189], [6.264, 9.827, 5.32], [5.741, 10.397, 11.205], [7.304, 8.705, 5.948], [3.137, 1.699, 11.079], [0.8, 6.15, 9.172], [9.804, 0.202, 15.582], [8.875, 0.143, 9.63], [6.328, 5.737, 9.882], [3.745, 7.95, 10.858], [2.581, 4.829, 11.013], [7.601, 5.665, 6.031], [6.919, 4.729, 8.784], [8.748, 0.615, 11.19], [5.404, 9.255, 12.284], [7.612, 5.646, 7.653], [3.759, 5.499, 10.084], [9.173, 5.46, 5.584], [9.959, 10.402, 12.023], [2.057, 3.175, 7.572], [10.387, 9.056, 5.991], [0.834, 9.749, 9.941], [5.102, 0.3, 5.977], [6.658, 5.808, 11.469], [5.566, 8.991, 8.326], [1.313, 4.83, 9.987], [0.983, 9.97, 11.558], [8.346, 3.651, 11.081], [7.103, 7.134, 5.494], [5.443, 6.488, 12.24], [1.957, 2.213, 5.158], [9.485, 6.302, 11.422], [1.336, 4.87, 5.674], [5.808, 9.654, 9.773], [7.954, 6.779, 11.598], [2.959, 3.301, 11.489], [10.186, 6.901, 10.088], [2.894, 1.623, 9.49], [7.229, 0.342, 11.657], [4.124, 3.068, 18.538], [0.715, 4.746, 19.532], [7.717, 7.016, 20.461], [0.769, 7.334, 22.543], [5.724, 4.512, 17.83], [5.949, 2.648, 19.266], [7.768, 5.969, 24.018], [9.519, 4.669, 23.647], [4.271, 2.085, 22.546], [4.271, 5.966, 24.015], [9.544, 5.777, 19.975], [7.872, 1.692, 20.458], [0.913, 3.56, 17.759], [7.662, 8.239, 18.822], [6.017, 9.918, 23.645], [6.022, 4.673, 23.646], [9.631, 2.678, 18.449], [6.088, 0.756, 19.906], [6.017, 8.446, 22.253], [2.776, 4.485, 17.888], [0.768, 2.084, 22.547], [0.809, 7.142, 20.366], [0.768, 8.774, 24.068], [7.767, 0.716, 24.022], [4.339, 8.407, 18.584], [9.69, 0.902, 19.844], [9.517, 9.92, 23.646], [2.52, 3.195, 22.261], [9.519, 3.196, 22.259], [7.766, 8.775, 24.065], [4.272, 3.526, 24.072], [0.85, 8.239, 16.931], [0.644, 9.99, 20.481], [4.202, 4.56, 20.046], [2.925, 6.926, 18.268], [4.265, 0.716, 24.018], [9.519, 8.445, 22.256], [2.519, 8.447, 22.256], [6.567, 8.118, 14.456], [7.768, 7.334, 22.54], [2.561, 5.788, 19.831], [5.999, 7.007, 18.427], [4.268, 7.334, 22.541], [2.52, 4.669, 23.648], [0.765, 1.99, 20.493], [0.77, 5.965, 24.016], [9.315, 7.443, 15.06], [5.959, 5.661, 19.873], [0.614, 5.347, 16.538], [2.335, 2.121, 18.487], [0.527, 8.659, 18.936], [4.297, 7.133, 20.393], [7.77, 3.526, 24.072], [9.06, 9.522, 19.314], [9.516, 5.917, 22.06], [4.609, 10.44, 17.922], [7.769, 2.083, 22.547], [4.159, 1.478, 20.32], [0.768, 3.523, 24.075], [2.511, 0.668, 22.061], [7.541, 8.737, 16.819], [2.519, 5.918, 22.061], [9.514, 0.667, 22.062], [2.25, 0.642, 19.933], [4.268, 8.774, 24.069], [6.016, 0.668, 22.061], [7.642, 3.019, 18.309], [2.617, 9.283, 19.181], [0.766, 0.715, 24.02], [6.02, 5.918, 22.058], [6.022, 3.196, 22.258], [2.517, 9.921, 23.646], [7.683, 7.441, 15.638], [0.862, 2.419, 16.164], [7.869, 4.661, 19.561], [0.221, 6.967, 15.97], [1.487, 6.959, 14.58], [3.966, 0.659, 16.451], [4.434, 2.312, 16.618], [5.093, 10.433, 15.162], [3.158, 5.968, 16.119], [6.256, 4.541, 16.136], [0.751, 0.687, 16.404], [7.458, 0.95, 18.093], [7.641, 0.547, 15.918], [4.964, 8.682, 14.957], [2.389, 0.121, 15.912], [6.076, 9.292, 19.581], [9.429, 7.082, 18.468], [7.514, 5.788, 16.1], [7.317, 3.091, 16.25], [0.549, 0.252, 18.133], [4.956, 4.944, 15.118], [10.292, 6.751, 12.705], [4.376, 8.016, 16.436]]}, "notes_on_the_results": {"known_limit": "Where our DFT code holds a lanthanide's 4f shell in the core, it uses pslibrary's PAW files with an added f projector. That projector was set by agreement with VASP, so a repeat in VASP isn't wholly independent. "}, "run_times": ["melt and quench of 2 cells with the learned potential PET-MAD, 64 runs (167 atoms): 2,354 to 7,652 s each on 4 vCPUs (AMD EPYC, Intel Xeon).", "r²SCAN relaxation in our DFT code, 128 runs (167 atoms): 115 to 1,089 s each on 16 vCPUs (AMD EPYC, Intel Xeon).", "HSE06 single point in our DFT code, 4 runs (167 atoms): 449 to 905 s each on 16 vCPUs (AMD EPYC, Intel Xeon)."]}